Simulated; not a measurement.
{"material": "amorphous SiO₂/largely crystalline HfO₂ with an oxide layer of 75% Zr and 25% Sn", "family": "dipole layers between amorphous silica and largely crystalline hafnia", "design": {"dopant": "Zr", "codopant": "Sn", "share": 25}, "added_cations_1e14_per_cm2": {"Sn": 1.81, "Zr": 5.44}, "method": "Learned potentials made this structure. NEP89 quenched the two films, and PET-MAD relaxed them, and then, with every mass set to 25 u, melted the middle of the stack at 5000 K, held it at 3200 K for 4.5 ps, cooled it to 1400 K in 9 ps and then to 100 K, and relaxed it. r²SCAN at 500 eV (PAW, Γ point, dipole correction) then relaxed it for up to 12 steps, towards 0.12 eV/Å. Atoms tagged 0 stayed where the potentials put them, and those tagged 2 moved as one body. The undoped stacks' and crystalline oxides' values were calculated beforehand in the DFT code, with the same PAW files. A threshold shift is the vacuum step of a blank, which is the same stack with a layer of HfO₂, less this stack's.", "check_against_measurements": "This method missed its check: for six elements, differences between mean shifts were 0.32 V off, where 0.25 was allowed and predicting no change gives 0.44. That supports a large change's direction, and not its size. The other quantities are unchecked. No measured shift was compared for Sn. No measured shift was compared for Zr.", "limits": "There is no silicon channel, gate metal or fixed charge, and the layer was put at the interface by hand. The potentials have no explicit long-range electrostatics. PET-MAD's energies favour large dipoles more than r²SCAN's do, so it probably exaggerates differences between layers. The slab's free faces can set its gap. The melt's height is fixed by an assumed volume for each oxide, which the added thickness mostly repeats.", "note": "This is one small glass. Its step scatters from glass to glass by 0.6 to 1.2 V, depending on the layer, so only the mean of many is a prediction. A state's shares are as the DFT code divides it among the atoms, and another division would give other shares.", "zero_of_the_shifts": "The blank only adds HfO₂ to HfO₂, which should shift nothing, yet its vacuum step lies 0.26 ± 0.05 V from that of the stack with no layer, for an unknown cause. So the zero of these shifts is unsure by about that much, and those from the blank were mostly more negative than the measured ones. This layer's mean shift is negative from the blank and positive from the stack with no layer, so the calculation doesn't show which way it moves a threshold.", "threshold_shift_of_all_cells_V": {"mean": -0.15, "standard_error": 0.069, "cells": 124, "mean_from_the_stack_with_no_layer": 0.107}, "r2SCAN": {"vacuum_step_hafnia_less_silica_eV": -1.505, "slab_gap_eV": 3.618, "highest_filled_state_shares": {"Si": 0.0, "O": 0.95, "Hf": 0.05, "Sn": 0.0, "Zr": 0.0}, "lowest_empty_state_shares": {"Si": 0.01, "O": 0.5, "Hf": 0.05, "Sn": 0.25, "Zr": 0.18}, "threshold_shift_V": -0.003, "largest_force_left_eV_per_angstrom": 0.097, "dopants": {"Sn": {"effective_coordination_number": 4.3, "oxygen_bond_angstrom": 1.99, "share_of_its_oxygens_on_Si": 0.33, "share_of_its_oxygens_on_Hf": 0.44}, "Zr": {"effective_coordination_number": 5.13, "oxygen_bond_angstrom": 2.062, "share_of_its_oxygens_on_Si": 0.31, "share_of_its_oxygens_on_Hf": 0.54}}, "Si_O_Si_bridges": 43, "oxygens_on_one_Si": 10, "O_O_bonds": 0}, "structure_from_the_learned_potentials": {"cell_angstrom": [10.5, 10.5, 29.0], "elements": "Si O O O O O O Si O Si O O Si O Si Si O O O O O O O Si O Si Si Si O Si O O Si O Si O O O Si Si O O O O O O Si Si O O O O O O Si Si O O O O O Si Si O O O O Si O Si O Si O Hf Hf O Hf Hf Hf O O Hf Hf O O Hf Hf O Hf O O O O O O O Hf O Hf Hf O O O Hf O O O O O O Hf O O Hf O O O Hf O O O Hf O O O Hf O Hf O O O O O O O Hf Hf O Hf Hf O O O O Sn O O Zr O O Zr O O O O Zr O Zr O Zr O O O O Sn O O Zr", "tags": "000101010101000101100110101010011100000101101001111000110010110010111110122221212221221211212122211112212211221111111222222112211121212112212111111111111111111111111111", "positions_angstrom": [[4.192, 7.309, 6.14], [10.113, 2.678, 6.816], [5.676, 0.878, 5.018], [4.336, 4.33, 11.775], [7.445, 2.252, 6.523], [4.102, 6.914, 11.997], [2.158, 2.069, 6.294], [5.507, 9.837, 10.988], [2.629, 6.923, 5.912], [10.479, 0.642, 11.195], [1.363, 6.406, 8.24], [2.318, 5.508, 10.55], [7.486, 5.762, 8.474], [6.693, 7.176, 8.361], [5.198, 10.013, 5.837], [7.976, 0.369, 9.578], [8.448, 8.192, 6.273], [7.662, 5.218, 9.967], [3.941, 8.236, 14.238], [10.499, 6.681, 5.873], [5.989, 3.708, 5.15], [2.84, 2.437, 10.912], [0.519, 7.403, 10.582], [3.377, 1.341, 7.09], [1.931, 8.093, 12.755], [1.363, 6.176, 6.613], [0.592, 8.36, 11.881], [5.959, 2.256, 5.9], [6.333, 10.246, 12.324], [1.162, 3.162, 6.976], [6.44, 9.789, 6.858], [8.621, 5.729, 12.35], [0.986, 6.07, 9.811], [0.821, 9.799, 11.2], [8.837, 1.728, 7.121], [5.156, 6.067, 5.78], [8.263, 9.516, 8.676], [6.666, 4.734, 7.52], [5.213, 7.354, 8.978], [8.864, 4.849, 10.979], [4.788, 8.552, 5.234], [4.767, 1.862, 12.667], [4.747, 5.981, 9.692], [4.737, 2.256, 7.0], [6.363, 0.374, 9.954], [1.644, 3.34, 8.532], [6.424, 5.077, 5.926], [5.871, 0.902, 13.383], [8.872, 0.378, 10.948], [2.709, 3.222, 13.567], [8.712, 3.323, 11.494], [8.926, 6.031, 7.791], [8.643, 1.626, 8.728], [3.774, 10.405, 6.506], [3.635, 2.942, 12.254], [8.304, 5.339, 13.893], [4.245, 7.67, 7.738], [7.83, 5.786, 5.426], [5.429, 8.528, 10.054], [1.404, 4.589, 6.29], [4.479, 6.023, 15.912], [3.538, 8.274, 12.658], [8.938, 6.659, 6.28], [8.978, 0.225, 6.508], [4.025, 9.58, 11.776], [2.813, 1.052, 8.587], [10.27, 5.035, 10.186], [2.014, 2.109, 9.559], [0.586, 1.532, 10.008], [3.86, 5.669, 11.013], [6.788, 4.999, 14.273], [8.029, 9.513, 7.066], [9.52, 10.295, 15.004], [9.569, 1.557, 23.555], [4.321, 9.39, 22.454], [0.822, 7.951, 23.979], [6.07, 1.555, 23.556], [0.894, 3.194, 18.653], [9.569, 6.806, 23.554], [4.266, 6.945, 20.113], [2.571, 8.274, 22.162], [7.819, 9.393, 22.458], [2.571, 6.803, 23.552], [4.333, 3.196, 16.307], [0.817, 5.511, 23.921], [0.82, 4.14, 22.453], [9.577, 5.974, 19.839], [7.815, 5.513, 23.928], [2.559, 0.597, 19.888], [0.755, 9.66, 20.328], [7.821, 2.705, 23.982], [6.016, 7.241, 18.328], [6.07, 3.026, 22.166], [2.049, 0.828, 15.423], [7.821, 7.954, 23.982], [4.32, 7.952, 23.98], [7.819, 4.143, 22.456], [6.025, 9.787, 18.442], [7.648, 8.411, 18.485], [6.097, 0.658, 19.87], [7.989, 9.676, 20.132], [2.57, 3.023, 22.161], [4.318, 2.702, 23.98], [7.767, 3.202, 18.509], [7.815, 0.264, 23.93], [9.558, 0.304, 21.971], [7.488, 8.671, 16.406], [7.848, 4.147, 16.686], [0.823, 2.702, 23.979], [2.566, 0.299, 21.97], [2.578, 5.797, 19.852], [5.786, 4.609, 18.191], [0.875, 6.964, 20.049], [4.251, 3.139, 18.607], [2.593, 4.453, 18.38], [9.319, 4.03, 14.26], [10.038, 4.867, 18.145], [0.821, 9.39, 22.454], [9.569, 8.278, 22.166], [6.065, 0.303, 21.97], [0.817, 0.261, 23.923], [4.32, 4.141, 22.453], [2.567, 5.549, 21.969], [4.316, 9.727, 20.373], [4.335, 4.392, 20.306], [6.07, 6.803, 23.555], [6.064, 5.552, 21.968], [6.018, 5.845, 19.837], [0.838, 1.734, 20.119], [10.167, 10.177, 18.064], [4.321, 0.26, 23.926], [9.005, 6.387, 14.962], [6.071, 8.276, 22.167], [2.533, 1.956, 18.223], [9.558, 5.553, 21.969], [0.514, 10.428, 16.216], [9.591, 0.651, 19.837], [9.57, 3.027, 22.166], [2.57, 1.554, 23.553], [0.885, 8.455, 18.617], [4.32, 5.51, 23.925], [1.295, 5.908, 15.709], [7.849, 4.454, 20.105], [0.805, 4.425, 20.322], [2.603, 2.666, 15.465], [6.933, 8.233, 13.91], [5.354, 0.261, 14.761], [10.166, 4.923, 16.122], [7.779, 6.944, 20.049], [1.126, 8.593, 16.381], [2.844, 7.204, 15.979], [2.595, 7.168, 18.11], [4.259, 8.67, 16.657], [0.872, 3.25, 16.348], [4.299, 1.714, 20.067], [4.337, 8.51, 18.705], [9.538, 7.528, 18.337], [8.958, 2.352, 13.151], [6.083, 2.095, 18.313], [8.736, 8.462, 14.549], [9.558, 2.24, 18.332], [9.837, 8.317, 12.875], [7.84, 1.705, 20.093], [2.56, 9.712, 18.475], [5.679, 8.887, 15.312], [0.054, 1.352, 12.643], [7.197, 1.771, 13.696], [5.844, 4.619, 16.05]]}, "structure_after_r2SCAN": {"cell_angstrom": [10.5, 10.5, 29.0], "elements": "Si O O O O O O Si O Si O O Si O Si Si O O O O O O O Si O Si Si Si O Si O O Si O Si O O O Si Si O O O O O O Si Si O O O O O O Si Si O O O O O Si Si O O O O Si O Si O Si O Hf Hf O Hf Hf Hf O O Hf Hf O O Hf Hf O Hf O O O O O O O Hf O Hf Hf O O O Hf O O O O O O Hf O O Hf O O O Hf O O O Hf O O O Hf O Hf O O O O O O O Hf Hf O Hf Hf O O O O Sn O O Zr O O Zr O O O O Zr O Zr O Zr O O O O Sn O O Zr", "tags": "000101010101000101100110101010011100000101101001111000110010110010111110122221212221221211212122211112212211221111111222222112211121212112212111111111111111111111111111", "positions_angstrom": [[4.192, 7.309, 6.14], [10.113, 2.678, 6.816], [5.676, 0.878, 5.018], [4.382, 4.366, 11.734], [7.445, 2.252, 6.523], [4.013, 6.977, 11.912], [2.158, 2.069, 6.294], [5.495, 9.875, 10.915], [2.629, 6.923, 5.912], [10.48, 0.612, 11.075], [1.363, 6.406, 8.24], [2.328, 5.432, 10.518], [7.486, 5.762, 8.474], [6.693, 7.176, 8.361], [5.198, 10.013, 5.837], [7.962, 0.377, 9.56], [8.448, 8.192, 6.273], [7.68, 5.139, 9.934], [3.974, 8.391, 14.073], [10.499, 6.681, 5.873], [5.989, 3.708, 5.15], [2.843, 2.453, 10.893], [0.494, 7.268, 10.571], [3.377, 1.341, 7.09], [1.896, 8.252, 12.651], [1.363, 6.176, 6.613], [0.575, 8.377, 11.718], [5.959, 2.256, 5.9], [6.304, 10.254, 12.271], [1.162, 3.162, 6.976], [6.44, 9.789, 6.858], [8.822, 5.745, 12.179], [1.001, 5.974, 9.771], [0.761, 9.74, 10.885], [8.837, 1.728, 7.121], [5.156, 6.067, 5.78], [8.263, 9.516, 8.676], [6.666, 4.734, 7.52], [5.213, 7.354, 8.978], [8.934, 4.76, 10.878], [4.788, 8.552, 5.234], [4.817, 1.917, 12.592], [4.752, 5.978, 9.668], [4.737, 2.256, 7.0], [6.343, 0.412, 9.9], [1.644, 3.34, 8.532], [6.424, 5.077, 5.926], [5.937, 0.98, 13.288], [8.854, 0.386, 10.928], [2.772, 3.292, 13.518], [8.808, 3.27, 11.488], [8.926, 6.031, 7.791], [8.643, 1.626, 8.728], [3.774, 10.405, 6.506], [3.668, 2.985, 12.2], [8.482, 5.369, 13.708], [4.245, 7.67, 7.738], [7.83, 5.786, 5.426], [5.464, 8.528, 10.044], [1.404, 4.589, 6.29], [4.674, 6.205, 15.699], [3.5, 8.382, 12.518], [8.938, 6.659, 6.28], [8.978, 0.225, 6.508], [3.979, 9.672, 11.612], [2.813, 1.052, 8.587], [10.307, 4.901, 10.034], [2.018, 2.115, 9.547], [0.566, 1.568, 9.938], [3.854, 5.681, 10.978], [6.954, 5.062, 14.057], [8.029, 9.513, 7.066], [9.576, 10.433, 14.782], [9.81, 1.815, 23.324], [4.562, 9.648, 22.223], [1.064, 8.209, 23.747], [6.311, 1.813, 23.324], [1.116, 3.414, 18.44], [9.81, 7.064, 23.323], [4.481, 7.172, 19.897], [2.812, 8.532, 21.93], [8.06, 9.651, 22.226], [2.812, 7.061, 23.32], [4.545, 3.369, 16.116], [1.058, 5.768, 23.689], [1.061, 4.398, 22.221], [9.797, 6.212, 19.621], [8.056, 5.771, 23.696], [2.791, 0.812, 19.646], [0.977, 9.906, 20.094], [8.062, 2.963, 23.75], [6.232, 7.443, 18.11], [6.312, 3.284, 21.935], [2.161, 0.954, 15.241], [8.063, 8.212, 23.75], [4.561, 8.209, 23.749], [8.06, 4.401, 22.224], [6.235, 9.988, 18.22], [7.856, 8.623, 18.281], [6.323, 0.878, 19.635], [8.214, 9.919, 19.904], [2.812, 3.281, 21.929], [4.559, 2.96, 23.748], [7.985, 3.423, 18.308], [8.056, 0.522, 23.699], [9.799, 0.562, 21.739], [7.636, 8.813, 16.203], [8.089, 4.349, 16.482], [1.064, 2.96, 23.748], [2.807, 0.557, 21.738], [2.788, 6.022, 19.625], [6.03, 4.81, 17.974], [1.09, 7.205, 19.851], [4.489, 3.36, 18.4], [2.825, 4.661, 18.163], [9.482, 4.068, 14.116], [10.246, 5.074, 17.949], [1.062, 9.648, 22.222], [9.81, 8.536, 21.935], [6.307, 0.561, 21.738], [1.058, 0.519, 23.691], [4.561, 4.399, 22.222], [2.808, 5.807, 21.737], [4.544, 9.968, 20.141], [4.576, 4.63, 20.077], [6.312, 7.061, 23.323], [6.305, 5.81, 21.737], [6.24, 6.069, 19.614], [1.083, 1.963, 19.881], [10.355, 10.39, 17.833], [4.562, 0.518, 23.694], [9.153, 6.469, 14.745], [6.312, 8.534, 21.935], [2.776, 2.168, 17.95], [9.799, 5.811, 21.738], [0.61, 10.544, 15.963], [9.816, 0.892, 19.612], [9.811, 3.285, 21.935], [2.812, 1.812, 23.321], [1.095, 8.667, 18.41], [4.561, 5.767, 23.693], [1.462, 6.044, 15.5], [8.076, 4.695, 19.891], [1.042, 4.669, 20.096], [2.787, 2.754, 15.418], [6.995, 8.231, 13.761], [5.464, 0.375, 14.699], [10.316, 5.054, 15.93], [7.994, 7.185, 19.838], [1.265, 8.736, 16.166], [2.97, 7.338, 15.778], [2.771, 7.361, 17.913], [4.406, 8.797, 16.474], [1.052, 3.41, 16.198], [4.519, 1.945, 19.842], [4.551, 8.712, 18.497], [9.751, 7.742, 18.119], [9.11, 2.292, 13.139], [6.315, 2.3, 18.091], [8.799, 8.546, 14.388], [9.773, 2.462, 18.131], [9.808, 8.421, 12.687], [8.059, 1.942, 19.884], [2.777, 9.911, 18.252], [5.785, 8.981, 15.126], [0.166, 1.262, 12.538], [7.283, 1.821, 13.558], [6.028, 4.81, 15.84]]}, "run_times": ["melt and quench of 2 cells with the learned potential PET-MAD, 64 runs (168 atoms): 4,384 to 7,392 s each on 4 vCPUs (AMD EPYC).", "r²SCAN relaxation, 128 runs (168 atoms): 112 to 1,447 s each on 16 vCPUs (AMD EPYC, Intel Xeon).", "HSE06 single point, 4 runs (168 atoms): 461 to 690 s each on 16 vCPUs (AMD EPYC, Intel Xeon)."]}